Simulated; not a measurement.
{"formula": "Tl4Cd3F10", "space_group": "I4/mmm", "property": "relaxed structure and formation energy", "method": {"name": "r²SCAN", "program": "our DFT code", "known_error": "On oxides and halides in our tests, it missed measured formation enthalpies by 0.07 eV per atom and volumes by 1% on average. Its competing phases and elements may have used any of our builds. Put on one zero, their energies agreed within 0.13 meV per atom in nine of ten, but about one magnetic run in fifty ended in another state."}, "notes": ["A learned potential took the relaxation's first steps, and DFT finished it. No distortion of lower symmetry was looked for, except any that an order of spins or orbitals brings, so the crystal may be unstable against one.", "The values with spin–orbit coupling rest on a further run, with no atom moved. All the others leave it out. In our tests on six compounds, our DFT code and VASP differed by 0.01 eV per atom on average in the coupling's effect on the formation energy.", "The hull is built from a list of measured and predicted phases of these elements, in the same method. Most of those were relaxed by a learned potential and then loosely by DFT, which in a few left the potential's cell as it was.", "Without spin–orbit coupling, which lowers free atoms of Tl, Pb, Bi and Po, the cohesive energy is too high.", "A label such as Tl1 counts that element's sites, in the structure's order.", "The formation energy is relative to hcp Tl, hcp Cd and F₂ molecules.", "Our list of phases has no other structure of this formula, so none was compared.", "Without spin–orbit coupling, the gap in r²SCAN of a halide of Tl or Pb is typically about 10% too narrow.", "With spin–orbit coupling a gap in r²SCAN is usually too narrow, so it needn't be nearer the real one than the gap without."], "values": {"formation_energy_eV_per_atom": -2.201, "energy_above_hull_meV_per_atom": 15, "cohesive_energy_eV_per_atom": 3.4, "band_gap_eV": 4.16, "gap_is_direct": true, "least_direct_gap_eV": 4.16, "density_g_per_cm3": 7.36, "volume_Å3_per_atom": 17.84, "magnetic_order": "none", "formation_energy_with_spin_orbit_eV_per_atom": -2.152, "band_gap_with_spin_orbit_eV": 3.99, "least_direct_gap_with_spin_orbit_eV": 3.99, "dimensions_of_bonding": 3, "is_polar": false, "nearest_neighbours_Å": {"Cd–F": 2.21, "Tl–F": 2.59}, "neighbours": {"Tl1": "5 F (1 at 2.59 and 4 at 2.99 Å) [4 more F at 3.13 Å]", "Tl2": "12 F (4 at 3.09, 4 at 3.10 and 4 at 3.12 Å) [TlF₁₂ cuboctahedron]", "Cd1 and Cd2": "6 F at 2.21 to 2.22 Å [CdF₆ octahedron]", "F1, F2 and F4": "2 Cd at 2.21 to 2.22 Å (176 to 180° apart) and 4 Tl at 2.99 to 3.12 Å", "F3": "1 Cd at 2.21 Å and 1 Tl at 2.59 Å (Cd–F–Tl 180°)"}, "shortest_distances_of_other_pairs_Å": {"Tl–Cd": 3.68}, "lowest_mixture_of_other_formulas": [{"formula": "TlCdF3", "space_group": "Pbam", "share_of_atoms": 0.882, "formation_energy_eV_per_atom": -2.26, "structure_is_from": "the Materials Project"}, {"formula": "TlF", "space_group": "Pbcm", "share_of_atoms": 0.118, "formation_energy_eV_per_atom": -1.882, "structure_is_from": "the Materials Project"}], "energy_above_that_mixture_meV_per_atom": 15}, "structure": {"cell": {"a": 4.41, "c": 31.188}, "sites": [["Tl", "4e", 0, 0, 0.2957], ["Tl", "4e", 0, 0, 0.4304], ["Cd", "2a", 0, 0, 0], ["Cd", "4e", 0, 0, 0.1418], ["F", "4c", 0, 0.5, 0], ["F", "4e", 0, 0, 0.0707], ["F", "4e", 0, 0, 0.2126], ["F", "8g", 0, 0.5, 0.1395]], "relaxed_in": "r²SCAN", "before_relaxation": {"source": "a calculated one from the Alexandria database", "space_group": "I4/mmm", "cell": {"a": 4.499, "c": 31.75}, "sites": [["Tl", "4e", 0, 0, 0.2955], ["Tl", "4e", 0, 0, 0.4304], ["Cd", "2a", 0, 0, 0], ["Cd", "4e", 0, 0, 0.1418], ["F", "4c", 0, 0.5, 0], ["F", "4e", 0, 0, 0.0707], ["F", "4e", 0, 0, 0.2125], ["F", "8g", 0, 0.5, 0.1399]]}}, "notes_on_the_results": {"notes": ["Through its 5 F, Tl1 shares a face with 1 Tl, edges with 4 Cd, and corners with 8 Tl (Tl–F–Tl 95 to 178°) and 1 Cd. Through its 12 F, Tl2 shares faces with 6 Tl and 8 Cd, and corners with 12 Tl. Through its 6 F, Cd1 shares faces with 8 Tl, and corners with 6 Cd (Cd–F–Cd 180°). Through its 6 F, Cd2 shares faces with 4 Tl, edges with 4 Tl, and corners with 1 Tl and 5 Cd (Cd–F–Cd 176 to 180°).", "The relaxed crystal is itself among the listed phases, one from Alexandria.", "No moments survive from a start with parallel spins.", "The band gap is direct, at a point near k = (0.48, 0, 0.87). Here k is in the reciprocal axes of the conventional cell."]}, "run_times": {"relaxation_and_ground_state": ["The learned potential PET-MAD, first guess at the structure, which DFT may not use (17 atoms): 16 s on 4 vCPUs (AMD EPYC).", "Our DFT code, r²SCAN single point, 2 runs (17 atoms, 25 k-points): 8 s and 19 s (spin-polarised) on 4 vCPUs (Intel Xeon).", "Our DFT code, r²SCAN relaxation (17 atoms, 25 k-points, 5 steps): 19 s on 4 vCPUs (Intel Xeon).", "Our DFT code, r²SCAN relaxation (17 atoms, 144 k-points, 2 steps): 16 s on 16 vCPUs (Intel Xeon).", "Our DFT code, r²SCAN single point with band energies, 3 runs (17 atoms, 25 k-points): from 12 s (bands at 8 k-points) to 20 s (bands at 34 k-points) on 4 vCPUs (Intel Xeon), summing to 49 s.", "Our DFT code, r²SCAN+SOC single point with band energies, 2 runs (17 atoms, 25 k-points): 7 s (bands at 7 k-points) and 12 s (with a search for the band edges over many further k-points) on 16 vCPUs.", "Together these used 17 vCPU-minutes."]}}